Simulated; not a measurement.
{"formula": "CaAu2SiTe4", "space_group": "I222", "property": "surface energy and band edges", "of": {"face": "(1 1 0)", "termination": "half a plane of SiTe2, with Au at 1.57 Å beneath it as cut"}, "method": {"name": "r²SCAN+rVV10 on a slab", "program": "dft"}, "notes": ["The cut leaves half of one plane on each side, and a face that ends in a whole plane can have very different values.", "The cut breaks 2.1 Au–Te (2.60 Å), 2.1 Ca–Te (3.15 Å) and 2.1 Si–Te (2.54 Å) bonds per nm², besides 2.1 Au–Te (3.44 Å) and 2.1 Ca–Te (3.95 Å) contacts, for the two new faces together.", "The slab is bare and stoichiometric. A learned potential (PET-OMat) chose its cut and starting positions, from which r²SCAN+rVV10 relaxed it, with its middle held.", "The values leave out spin–orbit coupling.", "The remaining notes are on the crystal's structure and ground state.", "Without spin–orbit coupling, a narrow gap in r²SCAN+rVV10 of a compound of Sb, Te, Hg or Tl can be too wide as well as too narrow."], "caution": "Some of these results are doubtful; see the notes after them.", "structure": {"cell": {"a": 7.111, "b": 7.618, "c": 9.038}, "sites": [["Ca", "2a", 0, 0, 0], ["Au", "4h", 0.5, 0.3025, 0], ["Si", "2d", 0, 0.5, 0], ["Te", "8k", 0.2022, 0.31, 0.1677]], "relaxed_in": "r²SCAN+rVV10", "starting_structure": "a calculated one from the Alexandria database", "slab": {"atoms": 64, "thickness_A": 20.8, "surface_cell": {"a": 9.04, "b": 10.42, "gamma": 90.0}}}, "values": {"surface_energy_J_per_m2": null, "ionisation_energy_eV": null, "electron_affinity_eV": null}, "ground_state": {"method": "r²SCAN+rVV10", "program": "dft", "energy_above_hull_meV_per_atom": 96, "magnetic_order": "none"}, "notes_on_the_results": {"notes": ["More than 3.5 Å below the face, neighbouring atoms move 0.6 Å against each other as the slab relaxes, so it may no longer be a piece of this crystal. So its figures are unreliable, and none is given as a value."], "on_the_method": {"known_error": "None applies, since it gives no value."}}, "run_times": {"this_property": ["The learned potential PET-OMat, first guess at the structure, which DFT may not use (8 atoms): 12 s on 4 vCPUs (AMD EPYC).", "The learned potential PET-OMat, screening and relaxations of candidate slabs, 4 runs (at most 128 atoms): from 80 s (1 face) to 4.0 min (12 faces) on 16 vCPUs, summing to 9.2 min.", "r²SCAN+rVV10 relaxation in a fixed cell, 6 runs (cell with vacuum): from 53 s (48 atoms, 6 k-points, 8 steps) to 3.0 min (64 atoms, 8 k-points, 9 steps) on 16 vCPUs, summing to 12 min.", "r²SCAN+rVV10 single point, 10 runs: from 12 s (16 atoms, 84 k-points) to 2.3 min (48 atoms, 12 k-points, cell with vacuum) on 16 vCPUs, summing to 11 min.", "r²SCAN+rVV10 single point with band energies, 3 runs (64 atoms, cell with vacuum): from 2.4 min (12 k-points, bands at 14 k-points) to 6.4 min (15 k-points, bands at 17 k-points) on 16 vCPUs, summing to 12 min.", "r²SCAN+rVV10 single point with band energies, 2 runs (8 atoms, bands at 1 k-point): 8 s (4×4×4 k-mesh) and 10 s (96 k-points) on 4 vCPUs (AMD EPYC).", "HSE06 single point (8 atoms, 4×4×4 k-mesh): 18 s on 16 vCPUs (AMD EPYC).", "Together these used 12 vCPU-hours.", "These runs were for 3 cuts of its faces together."]}}